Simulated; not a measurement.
{"formula": "MgNi", "space_group": "Pm-3m", "property": "plasma frequency and Fermi velocity", "method": {"name": "r²SCAN", "program": "The DFT code and BoltzTraP2 26.3.1", "known_error": "In our tests on 28 metals, its plasma frequencies missed the measured ones by 13% in the median and were mostly too high, most of all in the magnets Fe and FeSn, at 1.7 and 2.6 times the measured."}, "notes": ["BoltzTraP2 interpolated the bands from 612 irreducible k-points. The sums over the Fermi surface are at 300 K, without spin–orbit coupling. The plasma frequency is Drude's, unscreened. All electrons are taken to have one mean free path λ, which isn't calculated. Correlations that make electrons heavier are left out.", "These are the figures of the magnetic order that is given, and can change much with that order."], "caution": "The crystal's structure or ground state is in some doubt; see the notes after the results.", "values": {"plasma_frequency_eV": 6.15, "rms_fermi_velocity_1e5_m_per_s": 8.11, "resistivity_times_mean_free_path_1e-16_ohm_m2": 10.8, "spin_polarisation_of_current_percent": 48}, "structure": {"cell": {"a": 3.016}, "sites": [["Mg", "1a", 0, 0, 0], ["Ni", "1b", 0.5, 0.5, 0.5]], "relaxed_in": "r²SCAN", "starting_structure": "a calculated one from the Open Quantum Materials Database"}, "ground_state": {"method": "r²SCAN", "program": "dft", "energy_above_hull_meV_per_atom": 57, "magnetic_order": "ferromagnetic"}, "notes_on_the_results": {"notes": ["The mean plasma frequency is 5.28 eV for the majority spin and 3.14 eV for the minority spin, which add in squares. In these sums the two spins have 0.22 and 0.08 states per eV and atom, with root-mean-square velocities of 8.22 and 7.82 × 10⁵ m/s. With one relaxation time, the current's spin polarisation is 48%, in favour of the majority spin.", "The remaining notes are on the crystal's structure and ground state.", "The crystal's relaxation began in space group Pmma with 4 atoms in the primitive cell, and ended within 0.03 Å of the higher symmetry of space group Pm-3m.", "Another structure of this formula, one built by analogy with a form of MgCo, in space group Fd-3m, lies 50 meV per atom below the crystal.", "DFT often gives a metal weak moments that the real one lacks, so this one's may not be real."]}, "run_times": {"this_property": ["r²SCAN single point with band energies, 3 runs (2 atoms, 7,260 k-points, spin-polarised): from 15 s (bands at 320 k-points) to 33 s (bands at 612 k-points) on 4 vCPUs, summing to 79 s.", "BoltzTraP2, band interpolation and Boltzmann transport, 2 runs (2 atoms, 6 bands): 12 s (612 irreducible k-points) and 13 s (245 irreducible k-points) on 4 vCPUs (AMD EPYC).", "Together these used 6.9 vCPU-minutes."]}}